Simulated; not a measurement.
{"material": "amorphous As₂₂Te₇₈", "nominal_atomic_percent": {"As": 22.0, "Te": 78.0}, "how_its_cells_were_made": "A learned potential (a NEP) cooled 6 melts of about 100 atoms (starting temperature 1200 K) at 0.7 K/ps, under 0.3 GPa, and another, PET-MAD, annealed them. VASP, in r²SCAN+rVV10 without spin, then relaxed each glass's atoms and volume at 0 K. The melts were cooled under a load, which was chosen to bring six trial glasses near their measured densities. So fast a quench leaves more disorder than a real glass has, and the composition may really crystallise or unmix.", "cell": "Number 5 of 6. One cell's values scatter about the glass's.", "atoms_in_the_cell": {"As": 22, "Te": 78}, "structure": {"method": "A learned potential's quench, last relaxed in r²SCAN+rVV10 by our DFT code.", "cubic_cell_side_angstrom": 15.104, "positions_angstrom": {"As": [[10.67, 11.82, 4.07], [11.02, 10.44, 0.41], [9.77, 11.35, 9.47], [1.21, 8.61, 3.21], [2.85, 9.58, 12.32], [4.12, 7.83, 8.38], [10.88, 9.6, 2.79], [4.95, 0.51, 10.85], [4.69, 4.04, 14.06], [4.51, 14.03, 1.98], [4.36, 3.59, 7.8], [2.74, 9.34, 14.8], [0.98, 0.83, 10.41], [14.78, 9.98, 1.76], [5.76, 11.01, 9.86], [12.06, 14.87, 12.63], [7.53, 1.3, 2.41], [14.14, 8.82, 7.68], [13.18, 9.4, 5.36], [12.61, 12.56, 13.39], [13.0, 14.71, 10.34], [5.05, 13.04, 5.6]], "Te": [[0.28, 9.5, 11.86], [12.37, 5.74, 9.0], [7.34, 12.77, 8.68], [4.15, 0.42, 13.4], [5.41, 0.63, 3.8], [1.86, 2.82, 7.51], [14.71, 6.27, 7.59], [1.41, 11.47, 0.55], [5.69, 1.31, 7.41], [7.07, 2.11, 11.18], [0.48, 15.04, 3.23], [13.61, 0.83, 1.35], [8.38, 3.41, 8.0], [11.03, 7.8, 11.94], [4.84, 4.75, 5.48], [11.74, 13.03, 8.69], [9.55, 1.36, 4.24], [6.51, 0.23, 14.78], [1.45, 3.21, 4.77], [3.04, 13.18, 9.81], [9.49, 14.53, 12.17], [13.13, 0.52, 5.17], [10.98, 10.58, 6.43], [1.53, 9.48, 7.61], [5.35, 5.73, 11.34], [14.71, 3.1, 10.55], [5.14, 10.23, 0.27], [3.3, 12.46, 3.74], [5.18, 6.61, 14.02], [13.01, 13.01, 0.81], [3.15, 6.94, 6.1], [1.42, 5.48, 13.09], [8.73, 11.73, 0.21], [13.85, 3.24, 5.32], [2.11, 6.33, 2.26], [14.59, 14.95, 7.37], [12.06, 9.94, 10.57], [13.89, 6.22, 12.45], [6.68, 7.09, 8.24], [3.26, 12.2, 12.48], [14.18, 8.41, 14.76], [7.88, 7.85, 5.08], [8.49, 5.53, 12.68], [8.84, 14.53, 6.25], [10.46, 3.8, 11.58], [12.33, 2.05, 9.4], [14.61, 3.64, 1.41], [10.38, 3.56, 2.16], [3.46, 14.71, 6.96], [9.36, 13.82, 1.87], [4.85, 10.6, 6.57], [2.31, 0.08, 1.09], [2.89, 6.19, 10.11], [14.87, 12.55, 11.91], [7.32, 3.08, 13.89], [0.72, 12.24, 7.12], [14.32, 6.92, 3.74], [1.39, 3.16, 14.58], [4.92, 6.79, 2.29], [9.45, 0.94, 8.61], [4.64, 9.51, 2.92], [9.36, 11.8, 12.06], [4.4, 3.46, 1.51], [3.11, 2.42, 10.67], [8.1, 12.28, 4.09], [14.6, 11.49, 4.64], [7.69, 10.39, 6.53], [9.96, 4.32, 5.87], [12.58, 7.03, 1.54], [9.89, 8.2, 14.54], [0.55, 0.05, 12.88], [6.16, 11.92, 12.31], [10.53, 6.75, 7.12], [10.78, 1.82, 0.07], [8.4, 8.81, 2.53], [7.39, 8.89, 10.3], [12.33, 3.78, 13.64], [7.18, 3.94, 2.05]]}}, "density": {"method": "The volume that VASP's r²SCAN+rVV10 gave after the learned potential's quench.", "known_error": "It was about 4% under the measured density in 32 chalcogenide glasses and films.", "g_per_cm3": 5.59}, "thermal_conductivity": {"method": "Calculated by the harmonic theory of Allen and Feldman, in r²SCAN+rVV10 without spin, by our plane-wave PAW DFT code. That relaxed the cell's atoms again at its volume, to 0.003 eV/Å, and found its force constants by perturbation theory, at 300 eV and Γ. They were interpolated to 4×4×4 wavevectors. The long-ranged forces of the Born charges are left out in this cell, where the filled and empty levels at that k-point, which may be a defect's, lie within 0.5 eV, and the levels there are smeared by 0.05 eV. A mode's diffusivity sums its couplings to the others by the heat flux, and we gave that sum's delta function a Gaussian's standard deviation of 0.26 meV, which is four spacings of the lower half of the modes. The modes have Bose–Einstein statistics, and the structure is frozen at every temperature. Anharmonicity, the long free paths of sound waves, any electrons' heat and a film's interfaces are left out.", "known_error": "It usually reads low, and it failed its check on changes. For about 35 chalcogenide glasses and films at room temperature, it gave a median of about 0.75 of the measured value, and 0.6 to 1.15 for eight in ten. Most bulk selenides read about 0.7, as did Ge₂Sb₂Te₅, the best-measured film, while one laboratory's films and two Te-rich glasses mostly read high. It followed the changes among bulk Ge–Ga–Se glasses, but among like tellurides it did worse than assuming none. Other temperatures are unchecked, and many such glasses soften or crystallise below 600 K.", "at_300_k_w_per_m_k": 0.137, "along_x_y_and_z_at_300_k_w_per_m_k": [0.14, 0.131, 0.142], "by_temperature_w_per_m_k": {"100 K": 0.13, "150 K": 0.135, "200 K": 0.136, "250 K": 0.137, "300 K": 0.137, "400 K": 0.138, "500 K": 0.138, "600 K": 0.138}}, "run_times": ["r²SCAN+rVV10 relaxation, perturbation theory and Allen–Feldman sums in our DFT code (100 atoms): 3,610 s on 16 vCPUs (AMD EPYC)."]}